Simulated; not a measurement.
{"material": "amorphous SiO₂/largely crystalline HfO₂ with an oxide layer of Dy, at 3.6×10¹⁴ cations/cm²", "family": "thinner and thicker dipole layers between amorphous silica and largely crystalline hafnia", "design": {"dopant": "Dy", "codopant": null, "share": 50, "cations": 4}, "added_cations_1e14_per_cm2": {"Dy": 3.63}, "method": "Learned potentials made this structure. NEP89 quenched the two films, and PET-MAD relaxed them, and then, with every mass set to 25 u, melted the middle of the stack at 5000 K, held it at 3200 K for 4.5 ps, cooled it to 1400 K in 9 ps and then to 100 K, and relaxed it. r²SCAN in our DFT code at 500 eV (PAW, Γ point, dipole correction) then relaxed it for up to 12 steps, towards 0.12 eV/Å. Atoms tagged 0 stayed where the potentials put them, and those tagged 2 moved as one body. The undoped stacks' and crystalline oxides' values were calculated beforehand in our DFT code, with the same PAW files. A threshold shift is the vacuum step of a blank, which is the same stack with a layer of HfO₂, less this stack's. The learned potential is poor for open 4f shells, so it melted Y in place of Dy, and only the DFT relaxation tells the two apart. There Dy is trivalent, with its 4f electrons held in the core, so their levels are left out of the gap. The blank's layer has as many cations as this one. What HSE06 adds to the blank is taken from a blank with eight. No cell was tested for whether bonds still join the silica to the hafnia.", "check_against_measurements": "At this dose the method failed its check. With La, Al and Y, mean shifts from the blank were 0.165 V off, where predicting no shift gives 0.166, though the three came out in the measured order. From the stack with no layer, which wasn't the check's zero, they were 0.05 V off. The measured values were interpolated or scaled from other doses, and the other elements and quantities are unchecked at this one. Measured with Dy alone, in other stacks: about −0.25 V from a 1 nm cap, of which an unknown share reached the interface (Van Elshocht et al., Journal of Vacuum Science and Technology B 27, 209, 2009).", "limits": "There is no silicon channel, gate metal or fixed charge, and the layer was put at the interface by hand. The potentials have no explicit long-range electrostatics. PET-MAD's energies favour large dipoles more than r²SCAN's do, so it probably exaggerates differences between layers. The slab's free faces can set its gap. The melt's height is fixed by an assumed volume for each oxide, which the added thickness mostly repeats.", "note": "This is one small glass. Its step scatters from glass to glass by 0.6 to 1.2 V, depending on the layer, so only the mean of many is a prediction. A state's shares are as our DFT code divides it among the atoms, and another division would give other shares.", "caution": "Some of these results are doubtful; see the notes after them.", "zero_of_the_shifts": "The blank only adds HfO₂ to HfO₂, which should shift nothing, yet its vacuum step lies 0.21 ± 0.05 V from that of the stack with no layer, for an unknown cause. So the zero of these shifts is unsure by about that much, and those from the blank were mostly more negative than the measured ones. This layer's mean shift is negative from the blank and positive from the stack with no layer, so the calculation doesn't show which way it moves a threshold.", "threshold_shift_of_all_cells_V": {"mean": -0.096, "standard_error": 0.072, "cells": 127, "mean_from_the_stack_with_no_layer": 0.116}, "r2SCAN": {"vacuum_step_hafnia_less_silica_eV": 0.008, "slab_gap_eV": 4.436, "highest_filled_state_shares": {"O": 0.95, "Si": 0.0, "Hf": 0.04, "Dy": 0.0}, "lowest_empty_state_shares": {"O": 0.55, "Si": 0.05, "Hf": 0.28, "Dy": 0.12}, "threshold_shift_V": -0.93, "largest_force_left_eV_per_angstrom": 0.114, "dopants": {"Dy": {"effective_coordination_number": 5.02, "oxygen_bond_angstrom": 2.258, "share_of_its_oxygens_on_Si": 0.44, "share_of_its_oxygens_on_Hf": 0.62}}, "Si_O_Si_bridges": 44, "oxygens_on_one_Si": 8, "O_O_bonds": 0}, "structure_from_the_learned_potentials": {"cell_angstrom": [10.5, 10.5, 28.0], "elements": "O O Si Si Si O O O Si O O Si O O Si O Si O Si Si O O O O O Si O Si O O O O Si O Si Si O O Si O O O O Si O O O O O O Si O O Si O O O O O O Si O Si O Si Si O O O Si Si O O O O O O O Hf O O Hf O Hf O Hf Hf O Hf O Hf Hf O O Hf O O O Hf O O O O O O Hf O O Hf O O Hf O O Hf O Hf O Hf O Hf Hf Hf O Hf O Hf O O O Hf O O O O O O O O O Hf O O Hf O O Dy O Dy O O O Dy Dy", "tags": "1110001110011001101110100001111000000010001001111010111100111110101110002211112111212211122112112221222112211121111121111221221112121211221111121111111111", "positions_angstrom": [[2.956, 10.238, 12.4], [9.57, 0.977, 10.505], [1.361, 6.465, 11.227], [5.177, 0.056, 6.854], [10.236, 8.836, 7.24], [8.065, 0.122, 8.553], [5.534, 2.336, 12.303], [1.596, 10.368, 10.199], [9.731, 4.679, 12.635], [1.141, 4.42, 7.634], [4.697, 5.555, 5.673], [3.834, 3.459, 14.232], [8.158, 4.795, 13.002], [2.021, 5.082, 5.269], [1.091, 3.98, 6.067], [2.546, 8.146, 15.583], [2.146, 1.001, 13.264], [6.965, 6.523, 6.817], [9.186, 10.189, 9.632], [4.8, 4.38, 9.433], [1.303, 6.28, 9.602], [5.476, 10.496, 8.417], [8.205, 6.835, 9.292], [4.266, 1.364, 6.455], [8.49, 2.088, 6.824], [3.159, 6.142, 5.799], [2.283, 10.496, 5.483], [5.336, 9.667, 9.797], [3.859, 9.078, 10.177], [1.159, 2.426, 10.072], [5.011, 5.371, 10.734], [9.384, 10.019, 6.444], [2.674, 8.983, 5.997], [4.204, 9.258, 6.575], [2.622, 1.268, 6.467], [8.585, 3.684, 6.48], [8.774, 4.814, 7.661], [2.877, 6.382, 7.386], [2.189, 1.273, 9.611], [6.706, 0.15, 6.248], [2.934, 7.616, 5.115], [1.292, 8.655, 6.829], [1.73, 8.047, 11.491], [8.154, 0.487, 6.975], [1.854, 2.555, 5.889], [8.577, 9.18, 10.77], [3.201, 4.47, 9.14], [4.625, 10.149, 16.162], [5.474, 2.942, 9.775], [9.471, 7.399, 7.047], [5.121, 1.8, 10.88], [7.084, 4.106, 5.89], [6.264, 8.365, 9.836], [0.064, 2.047, 11.216], [5.805, 0.301, 10.853], [4.673, 7.103, 12.795], [10.009, 3.853, 5.634], [5.543, 4.683, 8.037], [5.352, 7.867, 15.265], [10.459, 5.97, 11.872], [7.63, 7.796, 10.484], [4.599, 4.563, 13.247], [2.527, 9.379, 11.041], [2.164, 1.002, 8.027], [4.198, 5.711, 12.129], [2.068, 5.464, 8.45], [9.798, 3.38, 11.631], [3.57, 1.512, 10.394], [7.712, 8.571, 14.633], [8.352, 6.4, 7.679], [6.032, 5.204, 6.563], [10.206, 9.215, 8.82], [9.349, 3.236, 21.24], [1.844, 10.097, 20.621], [9.752, 1.71, 19.184], [0.118, 4.357, 13.953], [6.819, 2.707, 17.638], [2.971, 4.369, 15.247], [3.286, 8.497, 21.07], [0.074, 8.402, 18.578], [4.425, 3.469, 17.825], [8.51, 9.555, 13.079], [9.928, 8.581, 22.885], [5.695, 3.479, 19.575], [1.874, 1.502, 22.546], [3.055, 1.46, 20.883], [6.583, 8.958, 16.316], [4.875, 5.52, 20.052], [5.23, 1.622, 16.894], [4.103, 3.279, 21.036], [8.661, 1.318, 21.036], [0.604, 10.357, 18.836], [2.97, 8.067, 19.158], [6.785, 4.653, 21.781], [5.937, 10.32, 19.919], [1.313, 6.08, 17.001], [9.74, 6.931, 20.999], [7.187, 7.644, 22.811], [5.911, 6.517, 21.86], [2.044, 9.928, 17.506], [9.854, 10.072, 20.745], [1.479, 3.453, 20.747], [1.955, 8.548, 22.7], [6.846, 2.09, 20.47], [5.537, 8.926, 18.215], [0.601, 6.823, 22.46], [1.698, 6.712, 20.761], [1.883, 1.589, 19.183], [5.873, 6.889, 18.801], [2.277, 4.98, 19.081], [1.867, 4.928, 22.769], [0.238, 4.628, 15.898], [9.274, 3.351, 16.804], [0.769, 1.326, 12.487], [8.427, 1.364, 17.505], [6.977, 4.943, 18.829], [8.694, 5.14, 21.001], [7.112, 7.078, 17.205], [0.678, 3.231, 18.898], [9.27, 5.881, 16.125], [0.77, 6.619, 18.9], [2.998, 5.073, 21.061], [0.486, 3.285, 22.441], [4.292, 6.544, 17.472], [8.357, 8.44, 21.406], [9.87, 1.32, 22.728], [3.539, 8.636, 17.299], [9.982, 5.017, 19.229], [10.261, 9.304, 13.71], [7.354, 10.234, 21.404], [3.16, 4.893, 17.216], [9.89, 5.111, 22.781], [8.04, 0.908, 13.403], [5.371, 8.288, 20.623], [7.412, 6.919, 20.333], [1.431, 3.456, 17.113], [3.916, 6.664, 22.121], [4.282, 10.421, 21.308], [6.997, 0.561, 16.243], [10.012, 0.216, 17.015], [7.764, 4.868, 16.922], [7.655, 0.077, 18.822], [4.817, 1.198, 18.916], [0.662, 10.17, 22.334], [2.595, 5.631, 11.864], [7.546, 7.458, 12.052], [0.691, 9.408, 15.655], [2.932, 2.414, 13.356], [7.003, 2.816, 13.704], [2.11, 0.247, 14.661], [6.76, 4.682, 15.274], [4.954, 2.554, 15.05], [3.846, 8.928, 14.171], [6.729, 6.532, 13.942]]}, "structure_after_r2SCAN": {"cell_angstrom": [10.5, 10.5, 28.0], "elements": "O O Si Si Si O O O Si O O Si O O Si O Si O Si Si O O O O O Si O Si O O O O Si O Si Si O O Si O O O O Si O O O O O O Si O O Si O O O O O O Si O Si O Si Si O O O Si Si O O O O O O O Hf O O Hf O Hf O Hf Hf O Hf O Hf Hf O O Hf O O O Hf O O O O O O Hf O O Hf O O Hf O O Hf O Hf O Hf O Hf Hf Hf O Hf O Hf O O O Hf O O O O O O O O O Hf O O Hf O O Dy O Dy O O O Dy Dy", "tags": "1110001110011001101110100001111000000010001001111010111100111110101110002211112111212211122112112221222112211121111121111221221112121211221111121111111111", "positions_angstrom": [[2.93, 10.125, 12.354], [9.544, 0.909, 10.509], [1.32, 6.397, 11.206], [5.177, 0.056, 6.854], [10.236, 8.836, 7.24], [8.065, 0.122, 8.553], [5.569, 2.326, 12.225], [1.576, 10.319, 10.174], [9.678, 4.593, 12.565], [1.141, 4.42, 7.634], [4.697, 5.555, 5.673], [3.84, 3.26, 14.136], [8.119, 4.708, 12.966], [2.021, 5.082, 5.269], [1.091, 3.98, 6.067], [2.447, 7.89, 15.356], [2.115, 0.878, 13.204], [6.965, 6.523, 6.817], [9.154, 10.14, 9.638], [4.786, 4.317, 9.407], [1.269, 6.264, 9.578], [5.476, 10.496, 8.417], [8.188, 6.798, 9.278], [4.266, 1.364, 6.455], [8.49, 2.088, 6.824], [3.159, 6.142, 5.799], [2.283, 10.496, 5.483], [5.29, 9.615, 9.763], [3.811, 9.011, 10.097], [1.126, 2.378, 10.059], [4.997, 5.263, 10.728], [9.384, 10.019, 6.444], [2.674, 8.983, 5.997], [4.204, 9.258, 6.575], [2.622, 1.268, 6.467], [8.585, 3.684, 6.48], [8.774, 4.814, 7.661], [2.877, 6.382, 7.386], [2.168, 1.234, 9.616], [6.706, 0.15, 6.248], [2.934, 7.616, 5.115], [1.292, 8.655, 6.829], [1.705, 7.971, 11.462], [8.154, 0.487, 6.975], [1.854, 2.555, 5.889], [8.508, 9.114, 10.735], [3.19, 4.45, 9.112], [4.478, 9.838, 16.085], [5.433, 2.855, 9.687], [9.471, 7.399, 7.047], [5.106, 1.746, 10.838], [7.084, 4.106, 5.89], [6.22, 8.312, 9.767], [0.032, 1.986, 11.196], [5.744, 0.224, 10.849], [4.634, 6.997, 12.732], [10.009, 3.853, 5.634], [5.543, 4.683, 8.037], [5.26, 7.582, 15.245], [10.409, 5.897, 11.824], [7.566, 7.739, 10.452], [4.543, 4.466, 13.226], [2.494, 9.299, 10.992], [2.164, 1.002, 8.027], [4.148, 5.601, 12.099], [2.068, 5.464, 8.45], [9.713, 3.303, 11.553], [3.541, 1.471, 10.401], [7.643, 8.286, 14.609], [8.352, 6.4, 7.679], [6.032, 5.204, 6.563], [10.206, 9.215, 8.82], [9.174, 2.776, 21.097], [1.668, 9.637, 20.478], [9.572, 1.292, 19.037], [0.096, 4.211, 13.834], [6.699, 2.316, 17.571], [2.892, 4.061, 15.152], [3.111, 8.037, 20.927], [-0.116, 7.961, 18.486], [4.306, 3.082, 17.702], [8.386, 9.319, 13.047], [9.753, 8.12, 22.742], [5.545, 3.046, 19.487], [1.699, 1.042, 22.403], [2.88, 1.0, 20.74], [6.501, 8.636, 16.313], [4.703, 5.079, 19.918], [5.102, 1.288, 16.778], [3.928, 2.819, 20.893], [8.485, 0.858, 20.893], [0.412, 9.9, 18.705], [2.79, 7.589, 19.006], [6.609, 4.193, 21.638], [5.771, 9.908, 19.789], [1.251, 5.718, 16.863], [9.565, 6.47, 20.856], [7.011, 7.183, 22.668], [5.736, 6.057, 21.717], [1.879, 9.473, 17.402], [9.679, 9.612, 20.602], [1.304, 2.992, 20.604], [1.78, 8.088, 22.557], [6.671, 1.611, 20.356], [5.331, 8.528, 18.109], [0.425, 6.363, 22.317], [1.522, 6.252, 20.618], [1.714, 1.138, 19.031], [5.702, 6.476, 18.698], [2.107, 4.518, 18.945], [1.691, 4.468, 22.626], [0.13, 4.294, 15.794], [9.096, 2.943, 16.549], [0.732, 1.264, 12.465], [8.291, 0.988, 17.351], [6.832, 4.531, 18.744], [8.518, 4.68, 20.858], [7.007, 6.731, 17.161], [0.545, 2.789, 18.756], [9.197, 5.545, 16.149], [0.613, 6.193, 18.754], [2.822, 4.613, 20.918], [0.311, 2.825, 22.298], [4.167, 6.146, 17.324], [8.181, 7.98, 21.263], [9.695, 0.86, 22.585], [3.395, 8.214, 17.152], [9.816, 4.56, 19.055], [10.178, 9.101, 13.533], [7.178, 9.773, 21.261], [3.04, 4.502, 17.117], [9.715, 4.651, 22.638], [7.931, 0.672, 13.375], [5.195, 7.828, 20.48], [7.24, 6.473, 20.21], [1.286, 3.069, 16.962], [3.741, 6.204, 21.978], [4.106, 9.961, 21.165], [6.859, 0.226, 16.099], [9.863, -0.2, 16.882], [7.677, 4.514, 16.868], [7.484, -0.374, 18.632], [4.681, 0.821, 18.79], [0.487, 9.71, 22.191], [2.548, 5.534, 11.809], [7.455, 7.379, 12.008], [0.649, 9.21, 15.463], [2.974, 2.241, 13.205], [7.019, 2.63, 13.696], [2.038, 0.139, 14.605], [6.688, 4.431, 15.207], [4.942, 2.321, 14.936], [3.84, 8.751, 14.099], [6.65, 6.311, 13.911]]}, "notes_on_the_results": {"known_limit": "Where our DFT code holds a lanthanide's 4f shell in the core, it uses pslibrary's PAW files with an added f projector. That projector was set by agreement with VASP, so a repeat in VASP isn't wholly independent. "}, "run_times": ["melt and quench of 2 cells with the learned potential PET-MAD, 64 runs (154 atoms): 2,453 to 8,651 s each on 4 vCPUs (AMD EPYC, Intel Xeon).", "r²SCAN relaxation in our DFT code, 128 runs (154 atoms): 119 to 1,497 s each on 16 vCPUs (AMD EPYC, Intel Xeon).", "HSE06 single point in our DFT code, 4 runs (154 atoms): 420 to 805 s each on 16 vCPUs (AMD EPYC, Intel Xeon)."]}